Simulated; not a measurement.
{"formula": "GaGeO3", "space_group": "P-31m", "property": "surface energy and band edges", "of": {"face": "(1 0 -1 1)", "termination": "O, with Ga at 0.66 Å beneath it as cut"}, "method": {"name": "r²SCAN on a slab, with HSE06 for the band edges that are marked so", "program": "dft", "known_error": "In our tests on ten faces, ionisation energies were on average 0.4 eV off in HSE06 and 0.8 in r²SCAN, and up to 1.1 and 1.7 too low (MgO), and seven faces' affinities 0.3 and 0.4 eV off on average, and up to 0.9 and 1.2; the surface energy is untested."}, "notes": ["The band edges given are the crystal's own.", "Broken Ge–Ge bonds may be left dangling, and a face that rebonds can have a far lower energy and other band edges.", "The surface stress is rough: in our test on one face of a metal, it went from 0.8 to 1.9 N/m with the mesh and the thickness.", "The cut isn't flat, but goes round some atoms.", "The cut breaks 11.1 Ga–O (1.97 Å) and 2.8 Ge–Ge (2.42 Å) bonds per nm², for the two new faces together.", "The slab is bare and stoichiometric. A learned potential (PET-OMat) chose its cut and starting positions, from which r²SCAN relaxed it, with its middle held. A reconstruction may have been missed.", "The remaining notes are on the crystal's structure and ground state.", "The gap in r²SCAN is typically 20 to 30% too narrow, by our tests."], "caution": "Some of these results are doubtful; see the notes after them.", "structure": {"cell": {"a": 4.956, "c": 5.845}, "sites": [["Ga", "2c", "1/3", "2/3", 0], ["Ge", "2e", 0, 0, 0.2933], ["O", "6k", 0.3378, 0, 0.1868]], "relaxed_in": "r²SCAN", "starting_structure": "a calculated one from the Alexandria database", "slab": {"atoms": 50, "thickness_A": 17.3, "surface_cell": {"a": 4.96, "b": 7.66, "gamma": 71.1}}}, "values": {"surface_energy_J_per_m2": 1.66, "ionisation_energy_eV": 6.82, "electron_affinity_eV": 3.82, "ionisation_energy_hse06_eV": 7.32, "electron_affinity_hse06_eV": 3.39, "work_function_eV": 5.62, "gap_at_face_eV": 0.0, "tensile_surface_stress_averaged_over_directions_N_per_m": 0.8, "outer_atoms_move_out_from_slab_middle_A": {"O": 0.07}}, "ground_state": {"method": "r²SCAN", "program": "dft", "energy_above_hull_meV_per_atom": 44, "magnetic_order": "none"}, "notes_on_the_results": {"notes": ["The face has states of its own at the Fermi level. Moments or a larger reconstruction could open a gap and lower the energy.", "HSE06 was run on a mesh that is coarse for a slab with no gap, so its band edges are less sure.", "Another cut of this face, which the learned potential puts about as low or lower, wasn't calculated to the end or failed a check."]}, "run_times": {"this_property": ["The learned potential PET-OMat, first guess at the structure, which DFT may not use (10 atoms): 11 s on 4 vCPUs (Intel Xeon).", "The learned potential PET-OMat, screening and relaxations of candidate slabs, 3 runs (at most 128 atoms): from 68 s (1 face) to 5.2 min (14 faces) on 16 vCPUs, summing to 7.6 min.", "r²SCAN relaxation in a fixed cell, 2 runs (cell with vacuum): 21 s (30 atoms, 16 k-points, 6 steps) and 41 s (50 atoms, 12 k-points, 4 steps) on 4 vCPUs (AMD EPYC).", "r²SCAN relaxation in a fixed cell (30 atoms, 64 k-points, cell with vacuum, 3 steps): 3 s on one H100 GPU.", "r²SCAN relaxation in a fixed cell (30 atoms, 12 k-points, cell with vacuum, 5 steps): 20 s on 16 vCPUs (Intel Xeon).", "r²SCAN single point (30 atoms, 121 k-points, cell with vacuum): 8 s on 16 vCPUs (AMD EPYC).", "r²SCAN single point, 4 runs: from 6 s (10 atoms, 120 k-points) to 38 s (50 atoms, 20 k-points, cell with vacuum) on 4 vCPUs, summing to 80 s.", "r²SCAN relaxation in a fixed cell, 4 runs (cell with vacuum): from 14 s (40 atoms, 64 k-points, 2 steps) to 53 s (50 atoms, 40 k-points, 5 steps) on 16 vCPUs (AMD EPYC), summing to 1.9 min.", "r²SCAN single point, 7 runs: from 14 s (30 atoms, 15 k-points, cell with vacuum) to 1.9 min (50 atoms, 88 k-points, cell with vacuum) on 16 vCPUs (AMD EPYC), summing to 5.2 min.", "r²SCAN single point, 3 runs: from 9 s (10 atoms, 105 k-points) to 12 s (30 atoms, 9 k-points, cell with vacuum) on 4 vCPUs (AMD EPYC), summing to 32 s.", "HSE06 single point with band energies (10 atoms, 81 k-points, bands at 2 k-points): 16 s on 16 vCPUs (Intel Xeon).", "r²SCAN single point with band energies, 2 runs: 3 s (10 atoms, 81 k-points, bands at 1 k-point) and 81 s (50 atoms, 20 k-points, bands at 38 k-points, cell with vacuum) on 4 vCPUs.", "HSE06 single point, 3 runs (30 atoms, cell with vacuum): from 22 s (9 k-points) to 66 s (15 k-points) on 16 vCPUs (AMD EPYC), summing to 2.1 min.", "Together these used 5.0 vCPU-hours and 3 s of an H100.", "These runs were for 4 cuts of its faces together."]}}